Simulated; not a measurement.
{"material": "amorphous WO₃", "defect": "Ta in place of W", "method": "These results are calculated by density functional theory, in the hybrid HSE06 unless a key names another functional. The film is modelled by 6 periodic cells, with no surface, which were chosen from 7 for a low energy and a wide gap. First the learned potential PET-MAD-S 1.6 quenched them from the melt at about 70 K/ps, with springs to keep hot anions from pairing. r²SCAN then aged each by keeping whichever of over 100 local disturbances lowered it, and r²SCAN+rVV10 relaxed it to zero stress. Plain r²SCAN then relaxed its atoms once more. Each site is a random W atom of a cell. The film only relaxes about the defect, and isn't melted or annealed with it, so an impurity that was there during growth may be bonded otherwise. Our plane-wave PAW DFT code relaxed each charge at fixed volume and spin, first in r²SCAN (500 eV) from distorted starts and from the neighbouring charges' structures, and then in HSE06 (450 eV) from the best of those, at Γ. Spin–orbit coupling and zero-point motion are left out. Charged cells have Kumagai and Oba's correction, and vertical levels that of Gake et al., both in our own code, with the film's dielectric constants from perturbation theory in r²SCAN, at Γ in one to three of its cells.", "known_error": "In our tests, mostly on vacancies, H and main-group guests in oxides and nitrides, a site's thermodynamic level in HSE06 moved by 0.05 eV in VASP at the same structures (root mean square), by 0.2 in a cell four times as large, and by 0.2 with 60% more starts, which moved a mean of six sites by 0.1. Most hardly moved, and a few by 1 eV or more. Those starts moved HSE06's vertical levels by 0.4 eV, and formation energies in both HSE06 and r²SCAN by 0.2, apart from two sites in Si₃N₄. Where we compared them, HSE06's gaps of such cells lay from about 1.5 eV under measured ones (SiO₂ and AlN) to about 1 over (Nb₂O₅), so whether a level near an edge is in a real film's gap isn't settled.", "check_against_measurements": "In HSE06, eleven vertical levels in amorphous oxides were 0.9 eV from measured absorption, photoemission and detrapping energies (root mean square), which misses our bar of 0.6, though an absorption also has the attraction that these leave out. The error in a change was 1.2 eV, against 2.1 for predicting none. HSE06's thermodynamic levels in two silicate glasses failed against redox potentials in melts: under 80% of pairs were in order, and changes were worse than predicting none. A melt compensates each charge and these cells don't, and the errors follow the defect's charge, by about 1 eV for each unit.", "definitions": "A level is the Fermi level at which two relaxed charges are equal in energy, whatever barrier lies between them. A vertical level keeps the atoms of its first charge, and has no attraction between electron and hole. Each method's edges are its own highest filled and lowest empty levels of the same cell with nothing added. They can be tail states, and they and the film's own traps can lie on the miscoordinated atoms that a fast quench leaves. U is the level at which a charge gains an electron less that at which it loses one. It is given only at sites where every carrier is on or beside the defect, and the spin on the Ta changes in both steps with no bond between anions made or broken, so its mean needn't be the difference of the mean levels. A carrier counts as spread if under about half of it lies in a sphere of 15 atoms' volume. So small a cell can't hold a shallow, hydrogen-like state. A state with no unpaired electron is spin-restricted. Each method has its own state of each charge, which is the lowest that it found, except that one with a spread carrier has to be 0.7 eV lower to count, and one with a carrier trapped elsewhere 0.5 eV. Charges that weren't tried can be lower, as the film itself can trap further carriers. A bond is any contact within 0.45 Å of the covalent radii's sum that no third atom bridges at over 80°. Formation energies have the Fermi level at the method's own valence edge, and exchange atoms with bcc Ta and bcc W. They leave out what the glass itself gained, where undoing the defect shows a gain. If the Ta held all the change, its formal valence would be the charge plus 6. An atom's spin or share is that in its Voronoi cell.", "charges_tried": ["0", "−1", "−2", "−3"], "site": "1 of 6", "place_angstrom": [0.75, 11.34, 7.63], "bonds_of_the_W_that_was_there_in_r2scan": "O at 1.75, O at 1.84, O at 1.86, O at 1.96, O at 1.97, O at 2.24 Å", "the_host_cells_atoms_by_number_of_bonds_in_r2scan": {"O": {"1": 15, "2": 64, "3": 2}, "W": {"4": 1, "5": 11, "6": 15}}, "structure_before_relaxing_made_from_the_r2scan_host": {"lattice_angstrom": [[7.698, -0.561, 0.898], [-0.561, 14.321, 0.004], [0.907, 0.011, 14.801]], "positions_angstrom": {"O1": [1.35, 9.5, 7.92], "O2": [3.73, 1.76, 2.95], "O3": [6.06, 6.35, 1.94], "O4": [3.58, 9.76, 12.14], "O5": [6.29, 10.19, 11.89], "O6": [10.1, 3.61, 9.81], "O7": [5.3, 1.0, 10.21], "O8": [7.81, 2.11, 10.06], "O9": [10.26, 9.09, 4.66], "O10": [-0.92, -0.09, 4.93], "O11": [8.85, 5.37, 15.01], "O12": [6.98, 7.35, 10.54], "O13": [1.47, 10.93, 5.85], "O14": [10.16, 1.88, 11.82], "O15": [6.04, 0.47, 13.98], "O16": [12.64, 7.96, 5.04], "O17": [3.41, 7.59, 2.33], "O18": [2.94, 11.73, 7.85], "O19": [9.33, 4.67, 7.25], "O20": [7.71, 2.51, 12.82], "O21": [6.68, 5.74, 7.9], "O22": [13.32, 10.51, 4.89], "O23": [8.38, 12.3, 5.19], "O24": [4.68, 11.65, 13.75], "O25": [2.79, 12.42, 12.19], "O26": [9.25, 10.91, 2.98], "O27": [7.54, -0.59, 10.08], "O28": [14.45, 11.84, 2.8], "O29": [15.32, 9.04, 5.65], "O30": [7.5, 1.92, 3.49], "O31": [13.77, 7.51, 7.34], "O32": [2.96, 8.09, 13.92], "O33": [8.05, 4.69, 2.91], "O34": [3.86, 0.63, 12.33], "O35": [0.86, 11.74, 9.44], "O36": [11.8, 11.4, 2.44], "O37": [4.53, 11.26, 10.05], "O38": [1.59, 0.71, 1.72], "O39": [5.66, 7.35, 14.58], "O40": [6.41, 5.96, 4.95], "O41": [5.16, 14.16, 3.34], "O42": [6.26, 4.53, 14.89], "O43": [10.97, 11.66, 4.98], "O44": [2.15, 10.61, 14.28], "O45": [1.21, 7.3, 3.85], "O46": [2.71, 8.28, 6.01], "O47": [2.48, 6.06, 0.59], "O48": [1.61, 8.01, 11.43], "O49": [3.02, 2.79, 6.29], "O50": [3.92, 9.3, 8.51], "O51": [3.57, -0.01, 6.26], "O52": [0.04, 13.15, 12.0], "O53": [5.75, 1.41, 7.74], "O54": [0.39, 8.53, 13.76], "O55": [9.5, 4.7, 12.18], "O56": [-0.97, 11.02, 7.58], "O57": [8.79, 0.45, 14.3], "O58": [4.68, 4.62, 6.33], "O59": [1.46, 1.26, 4.37], "O60": [5.32, 12.97, 8.17], "O61": [3.41, 4.15, 13.48], "O62": [2.15, 3.82, 3.98], "O63": [4.08, 6.82, 7.68], "O64": [5.48, 3.75, 3.25], "O65": [5.77, 1.68, 1.38], "O66": [7.61, 4.64, 10.55], "O67": [0.95, 3.47, 14.45], "O68": [15.32, 14.36, 8.68], "O69": [1.82, 7.13, 9.02], "O70": [3.18, 13.22, 14.75], "O71": [7.22, 6.05, 12.89], "O72": [12.82, 10.08, 7.37], "O73": [0.56, 13.01, 6.88], "O74": [9.86, 2.79, 2.2], "O75": [5.25, 1.82, 5.08], "O76": [3.35, 1.48, 8.54], "O77": [2.06, 13.84, 10.21], "O78": [3.59, 6.15, 4.65], "O79": [10.97, 9.08, 1.63], "O80": [5.22, 13.01, 11.88], "O81": [1.01, 10.56, 11.9], "W82": [2.88, 4.51, 5.45], "W83": [3.47, 1.08, 10.26], "W84": [5.54, 6.21, 6.75], "W85": [8.1, 6.28, 11.2], "W86": [1.76, 9.12, 12.82], "W87": [7.0, 0.78, 9.23], "W88": [1.99, 2.05, 2.68], "W89": [13.01, 11.81, 3.7], "W90": [4.63, 11.38, 8.18], "W91": [3.36, 11.4, 15.31], "W92": [4.3, 1.49, 6.63], "W93": [13.62, 8.93, 6.13], "W94": [6.47, 5.24, 3.3], "W95": [7.61, 1.66, 14.37], "W96": [2.8, 7.82, 4.11], "W97": [1.26, 12.29, 11.23], "W98": [5.77, 1.7, 3.2], "W99": [4.83, 11.04, 11.89], "W100": [2.71, 8.23, 7.85], "W101": [3.22, 7.78, 0.5], "W102": [7.18, 5.96, 14.72], "W103": [0.7, -0.03, 5.43], "W104": [4.22, 13.72, 13.23], "W105": [9.05, 3.36, 11.13], "W106": [2.44, 4.53, 14.81], "W107": [9.48, 10.79, 4.98], "Ta108": [0.75, 11.34, 7.63]}}, "gap_in_hse06_ev": 3.86, "gap_in_r2scan_ev": 2.8, "levels": [{"charges": "0/−1", "above_valence_edge_in_hse06_ev": 1.03, "below_conduction_edge_in_hse06_ev": 2.83, "above_valence_edge_in_r2scan_ev": 0.3, "notes_on_hse06": ["Here the spin changes on the atoms beside the Ta, and hardly on the Ta itself."]}, {"charges": "−1/−2", "above_valence_edge_in_hse06_ev": 3.78, "below_conduction_edge_in_hse06_ev": 0.08, "above_valence_edge_in_r2scan_ev": 2.93, "notes_on_hse06": ["Here a carrier lies mainly on the film's atoms beyond the defect's first neighbours at charge −2, in a trap that the film has anyway or that the defect made."]}, {"charges": "−2/−3", "above_valence_edge_in_hse06_ev": 3.94, "below_conduction_edge_in_hse06_ev": -0.09, "above_valence_edge_in_r2scan_ev": 3.13, "notes_on_hse06": ["Here it lies above the conduction edge, so charge −3 is at best metastable.", "Here a carrier lies mainly on the film's atoms beyond the defect's first neighbours at charge −2 and −3, in a trap that the film has anyway or that the defect made."]}], "vertical_levels": [{"from_charge": "0", "to_charge": "−1", "above_valence_edge_in_hse06_ev": 2.91, "below_conduction_edge_in_hse06_ev": 0.95}], "states_in_hse06": [{"charge": "0", "unpaired_electrons": 1, "carriers": "on or beside the defect", "lowest_of_the_charges_tried_at_fermi_levels": "below 1.03 eV", "formation_energy_in_r2scan_ev": -0.49, "bonds_of_the_added_Ta": "O at 1.88, O at 1.90, O at 1.97, O at 1.99, O at 2.02, O at 2.17 Å", "atoms_with_most_spin": [{"atom": "O56", "spin": 0.88, "from_the_added_atom_angstrom": 2.2, "bonds": "W at 2.14, Ta at 2.17 Å"}, {"atom": "O72", "spin": 0.1, "from_the_added_atom_angstrom": 3.9, "bonds": "W at 1.91, W at 1.91 Å"}], "other_minima": [{"uncorrected_energy_over_this_in_hse06_ev": 0.11, "unpaired_electrons": 1}], "unpaired_electrons_tried_in_either_method": [1], "starts": {"HSE06": 3, "r²SCAN": 9}, "largest_force_ev_per_angstrom": 0.033, "relaxed_positions_of_atoms_that_moved_over_0.15_angstrom": {"O2": [3.74, 1.99, 3.0], "O17": [3.21, 7.58, 2.33], "O18": [2.96, 11.56, 7.85], "O45": [1.12, 7.4, 4.06], "O56": [-1.12, 10.9, 7.68], "O72": [13.03, 10.04, 7.49], "Ta108": [0.99, 11.41, 7.62]}}, {"charge": "−1", "unpaired_electrons": 0, "lowest_of_the_charges_tried_at_fermi_levels": "above 1.03 eV and below 3.78 eV", "formation_energy_in_r2scan_ev": -0.2, "correction_included_in_hse06_ev": 0.05, "bonds_of_the_added_Ta": "O at 1.82, O at 1.91, O at 1.92, O at 2.02, O at 2.07, O at 2.31 Å", "unpaired_electrons_tried_in_either_method": [0], "starts": {"HSE06": 1, "r²SCAN": 7}, "largest_force_ev_per_angstrom": 0.029, "relaxed_positions_of_atoms_that_moved_over_0.15_angstrom": {"O2": [3.75, 2.0, 3.0], "O17": [3.2, 7.57, 2.33], "O18": [3.0, 11.47, 7.91], "O45": [1.14, 7.37, 4.07], "O50": [3.92, 9.18, 8.61]}}, {"charge": "−2", "unpaired_electrons": 1, "carriers": "some trapped elsewhere in the film", "lowest_of_the_charges_tried_at_fermi_levels": "above 3.78 eV", "formation_energy_in_r2scan_ev": 2.73, "correction_included_in_hse06_ev": 0.2, "bonds_of_the_added_Ta": "O at 1.83, O at 1.91, O at 1.95, O at 1.95, O at 2.09, O at 2.31 Å", "atoms_with_most_spin": [{"atom": "W96", "spin": 0.25, "from_the_added_atom_angstrom": 5.3, "bonds": "O at 1.68, O at 1.89, O at 1.89, O at 1.95, O at 1.97, O at 2.27 Å"}, {"atom": "W101", "spin": 0.23, "from_the_added_atom_angstrom": 8.3, "bonds": "O at 1.75, O at 1.82, O at 1.84, O at 1.89, O at 1.90 Å"}, {"atom": "W91", "spin": 0.14, "from_the_added_atom_angstrom": 7.3, "bonds": "O at 1.76, O at 1.82, O at 1.90, O at 1.95, O at 2.04, O at 2.05 Å"}, {"atom": "W107", "spin": 0.12, "from_the_added_atom_angstrom": 3.7, "bonds": "O at 1.72, O at 1.85, O at 1.85, O at 1.92, O at 1.97, O at 2.28 Å"}], "unpaired_electrons_tried_in_either_method": [1], "starts": {"HSE06": 2, "r²SCAN": 8}, "largest_force_ev_per_angstrom": 0.027, "relaxed_positions_of_atoms_that_moved_over_0.15_angstrom": {"O2": [3.75, 2.0, 3.01], "O17": [3.1, 7.58, 2.31], "O18": [3.0, 11.45, 7.84], "O27": [7.47, -0.53, 9.95], "O39": [5.72, 7.44, 14.74], "O45": [1.11, 7.41, 4.13], "O46": [2.87, 8.26, 6.07], "O47": [2.52, 6.01, 0.43], "O61": [3.31, 4.0, 13.49]}}, {"charge": "−3", "unpaired_electrons": 2, "carriers": "some trapped elsewhere in the film", "formation_energy_in_r2scan_ev": 5.87, "correction_included_in_hse06_ev": 0.53, "bonds_of_the_added_Ta": "O at 1.84, O at 1.88, O at 1.94, O at 1.96, O at 2.11, O at 2.31 Å", "atoms_with_most_spin": [{"atom": "W88", "spin": 0.48, "from_the_added_atom_angstrom": 7.0, "bonds": "O at 1.67, O at 1.96, O at 1.97, O at 2.01, O at 2.04, O at 2.25 Å"}, {"atom": "W98", "spin": 0.27, "from_the_added_atom_angstrom": 7.8, "bonds": "O at 1.81, O at 1.87, O at 1.89, O at 1.93, O at 2.03, O at 2.07 Å"}, {"atom": "W96", "spin": 0.23, "from_the_added_atom_angstrom": 5.3, "bonds": "O at 1.68, O at 1.88, O at 1.90, O at 1.95, O at 1.97, O at 2.27 Å"}, {"atom": "W101", "spin": 0.21, "from_the_added_atom_angstrom": 8.3, "bonds": "O at 1.75, O at 1.83, O at 1.84, O at 1.88, O at 1.89 Å"}], "other_minima": [{"uncorrected_energy_over_this_in_hse06_ev": 0.24, "unpaired_electrons": 0}], "unpaired_electrons_tried_in_either_method": [0, 2], "starts": {"HSE06": 4, "r²SCAN": 13}, "largest_force_ev_per_angstrom": 0.023, "relaxed_positions_of_atoms_that_moved_over_0.15_angstrom": {"O2": [3.73, 2.06, 3.08], "O7": [5.35, 1.15, 10.26], "O13": [1.31, 10.9, 5.79], "O17": [3.04, 7.54, 2.32], "O18": [2.99, 11.46, 7.83], "O27": [7.44, -0.54, 9.97], "O28": [14.38, 11.99, 2.92], "O29": [15.23, 8.96, 5.54], "O31": [13.68, 7.43, 7.23], "O33": [8.19, 4.81, 2.93], "O39": [5.74, 7.47, 14.79], "O41": [4.91, 14.17, 3.35], "O45": [1.07, 7.38, 4.18], "O46": [2.85, 8.28, 6.07], "O47": [2.57, 6.0, 0.38], "O51": [3.71, 0.03, 6.37], "O53": [5.76, 1.56, 7.81], "O60": [5.24, 12.92, 8.02], "O61": [3.33, 3.98, 13.42], "O62": [2.0, 3.85, 4.05], "O64": [5.61, 3.78, 3.12], "W88": [1.76, 2.07, 2.68], "W98": [5.58, 1.71, 3.13]}}]}